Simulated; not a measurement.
{"formula": "Li2UBr6", "space_group": "P-31c", "property": "infrared spectrum", "method": {"name": "r²SCAN+rVV10, from the harmonic vibrations at Γ and the Born charges, with those charges from Berry phases, and with the electronic permittivity in PBEsol+U (U = 4 eV on uranium)", "program": "dft", "known_error": "In our tests of r²SCAN on 200 measured infrared and Raman lines of 41 crystals, half of the frequencies were within 1.6% and nine in ten within 7%, soft ones worst, but no intensity was compared with a measurement; none of those tests was on a magnet."}, "notes": ["By symmetry, the optical modes are 3A1g + 9Eg, seen in Raman spectra alone; 5A2u + 8Eu, seen in infrared spectra alone; and 3A1u + 6A2g, seen in neither.", "Only a few kinds of bond are examined in naming a mode's motion, so it may also stretch others.", "The magnetic order has less symmetry than the atoms, and the modes are averaged over its domains, so any splitting that it causes is left out.", "The lines are at their harmonic, transverse frequencies. Stability away from Γ wasn't calculated. Intensities are areas, averaged over directions and for a mole of the formula as it's written. A relative one has the largest as 100, and is null where symmetry forbids the line. Brackets give the direction of the field that is absorbed. Only the main shares of the kinetic energy are given.", "The values leave out spin–orbit coupling.", "The remaining notes are on the crystal's structure and ground state.", "A partly filled 5f shell has several states in r²SCAN, and a calculation can end in one that is up to 0.1 eV per atom above the lowest, with another gap and another ranking of the magnetic orders.", "The ground state's moments on uranium are the spins alone, without the orbital moments that spin–orbit coupling brings. The real moments on uranium, and their order, may be quite different, or they may vanish.", "r²SCAN puts the filled 5f levels of uranium too high and the empty ones too low, so the real gap may be much wider than r²SCAN's, as it was by 1.5 to 2 eV in our tests of three dioxides.", "r²SCAN+rVV10 can choose the wrong magnetic order, or give one to a crystal that really has none."], "caution": "Some of these results are doubtful; see the notes after them.", "values": {"infrared_active_lines": 13, "strongest_line_cm-1": 176, "its_intensity_km_per_mol": 901, "total_intensity_km_per_mol": 1710, "highest_polar_longitudinal_frequency_cm-1": 277, "lines": [{"frequency_cm-1": 19, "symmetry": "Eg", "relative_intensity": null, "raman_active": true, "kinetic_energy": "Br 63%, U 35%"}, {"frequency_cm-1": 38, "symmetry": "A2g", "relative_intensity": null, "raman_active": false, "kinetic_energy": "U 52%, Br 48%"}, {"frequency_cm-1": 56, "symmetry": "A2u (∥ c)", "relative_intensity": 0, "raman_active": false, "kinetic_energy": "Br 63%, U 33%"}, {"frequency_cm-1": 57, "symmetry": "A2g", "relative_intensity": null, "raman_active": false, "kinetic_energy": "Br 80%"}, {"frequency_cm-1": 61, "symmetry": "Eu (⊥ c)", "relative_intensity": 0, "raman_active": false, "kinetic_energy": "Br 100%"}, {"frequency_cm-1": 63, "symmetry": "Eg", "relative_intensity": null, "raman_active": true, "kinetic_energy": "Br 100%"}, {"frequency_cm-1": 66, "symmetry": "A2u (∥ c)", "relative_intensity": 0, "raman_active": false, "kinetic_energy": "Br 95%"}, {"frequency_cm-1": 68, "symmetry": "Eu (⊥ c)", "relative_intensity": 1, "raman_active": false, "kinetic_energy": "Br 99%"}, {"frequency_cm-1": 69, "symmetry": "A2g", "relative_intensity": null, "raman_active": false, "kinetic_energy": "Br 95%"}, {"frequency_cm-1": 72, "symmetry": "Eg", "relative_intensity": null, "raman_active": true, "kinetic_energy": "Br 99%"}, {"frequency_cm-1": 82, "symmetry": "Eg", "relative_intensity": null, "raman_active": true, "kinetic_energy": "Br 71%, U 29%"}, {"frequency_cm-1": 83, "symmetry": "Eu (⊥ c)", "relative_intensity": 7, "raman_active": false, "kinetic_energy": "Br 68%, U 32%"}, {"frequency_cm-1": 93, "symmetry": "A1u", "relative_intensity": null, "raman_active": false, "kinetic_energy": "Br 100%"}, {"frequency_cm-1": 95, "symmetry": "Eu (⊥ c)", "relative_intensity": 0, "raman_active": false, "kinetic_energy": "Br 99%"}, {"frequency_cm-1": 95, "symmetry": "A1g", "relative_intensity": null, "raman_active": true, "kinetic_energy": "Br 100%"}, {"frequency_cm-1": 97, "symmetry": "Eg", "relative_intensity": null, "raman_active": true, "kinetic_energy": "Br 99%"}, {"frequency_cm-1": 99, "symmetry": "A1u", "relative_intensity": null, "raman_active": false, "kinetic_energy": "Br 100%"}, {"frequency_cm-1": 105, "symmetry": "A1g", "relative_intensity": null, "raman_active": true, "kinetic_energy": "Br 100%"}, {"frequency_cm-1": 138, "symmetry": "Eg", "relative_intensity": null, "raman_active": true, "kinetic_energy": "Br 90%", "motion": "stretches U–Br"}, {"frequency_cm-1": 140, "symmetry": "Eu (⊥ c)", "relative_intensity": 0, "raman_active": false, "kinetic_energy": "Br 90%", "motion": "stretches U–Br"}, {"frequency_cm-1": 149, "symmetry": "A2u (∥ c)", "relative_intensity": 0, "raman_active": false, "kinetic_energy": "Br 51%, Li 28%, U 21%", "motion": "stretches U–Br and Li–Br"}, {"frequency_cm-1": 149, "symmetry": "A2g", "relative_intensity": null, "raman_active": false, "kinetic_energy": "Br 49%, Li 31%, U 20%", "motion": "stretches U–Br and Li–Br"}, {"frequency_cm-1": 172, "symmetry": "A2u (∥ c)", "relative_intensity": 0, "raman_active": false, "kinetic_energy": "Li 96%", "motion": "stretches Li–Br"}, {"frequency_cm-1": 172, "symmetry": "A2g", "relative_intensity": null, "raman_active": false, "kinetic_energy": "Li 96%", "motion": "stretches Li–Br"}, {"frequency_cm-1": 176, "symmetry": "Eg", "relative_intensity": null, "raman_active": true, "kinetic_energy": "Br 59%, U 26%, Li 15%", "motion": "stretches U–Br"}, {"frequency_cm-1": 176, "symmetry": "Eu (⊥ c)", "relative_intensity": 100, "raman_active": false, "kinetic_energy": "Br 59%, U 25%, Li 16%", "motion": "stretches U–Br"}, {"frequency_cm-1": 183, "symmetry": "A1u", "relative_intensity": null, "raman_active": false, "kinetic_energy": "Br 100%", "motion": "stretches U–Br"}, {"frequency_cm-1": 185, "symmetry": "A1g", "relative_intensity": null, "raman_active": true, "kinetic_energy": "Br 100%", "motion": "stretches U–Br"}, {"frequency_cm-1": 216, "symmetry": "Eg", "relative_intensity": null, "raman_active": true, "kinetic_energy": "Li 83%", "motion": "stretches Li–Br"}, {"frequency_cm-1": 217, "symmetry": "Eu (⊥ c)", "relative_intensity": 57, "raman_active": false, "kinetic_energy": "Li 82%", "motion": "stretches Li–Br"}, {"frequency_cm-1": 235, "symmetry": "Eu (⊥ c)", "relative_intensity": 0, "raman_active": false, "kinetic_energy": "Li 90%", "motion": "stretches Li–Br"}, {"frequency_cm-1": 236, "symmetry": "Eg", "relative_intensity": null, "raman_active": true, "kinetic_energy": "Li 90%", "motion": "stretches Li–Br"}, {"frequency_cm-1": 252, "symmetry": "A2u (∥ c)", "relative_intensity": 25, "raman_active": false, "kinetic_energy": "Li 66%, Br 22%", "motion": "stretches Li–Br"}, {"frequency_cm-1": 278, "symmetry": "A2g", "relative_intensity": null, "raman_active": false, "kinetic_energy": "Li 63%, Br 23%", "motion": "stretches Li–Br"}]}, "structure": {"cell": {"a": 6.85, "c": 12.575}, "sites": [["Li", "2a", 0, 0, 0.25], ["Li", "2c", "1/3", "2/3", 0.25], ["U", "2d", "2/3", "1/3", 0.25], ["Br", "12i", 0.0046, 0.3332, 0.127]], "relaxed_in": "r²SCAN+rVV10", "starting_structure": "a calculated one from the Open Quantum Materials Database"}, "ground_state": {"method": "r²SCAN+rVV10", "program": "dft", "energy_above_hull_meV_per_atom": 0, "magnetic_order": "ferromagnetic", "kind_of_order_is_decided_in_this_method": false}, "notes_on_the_results": {"notes": ["HSE06 gave no electronic permittivity. The hybrid's run starts from a semilocal one with whole bands filled, and that did not reach self-consistency, as can happen where it has no gap. So PBEsol stood in for HSE06, with a U of 4 eV on uranium. In our tests PBEsol+U's value was 8 to 34% above HSE06's in seven magnets, and 81% in one with a narrow gap, so it doesn't compare well with another crystal's in HSE06.", "The Born charges, as means over directions and each element's atoms, are 1.14 for Li, 4.02 for U and −1.05 for Br. A line's dipole needn't follow from the mean Born charges, since their principal values run from 0.67 to 1.38 for Li and from −1.87 to −0.55 for Br.", "The lowest vibration at Γ, at 19 cm⁻¹, is too near zero to tell whether the crystal would distort.", "The remaining notes are on the crystal's structure and ground state.", "The magnetic order is undecided, since the lowest states are too close to rank with confidence.", "A distortion to a lower symmetry strains the crystal by up to 0.5% and shifts atoms by up to 0.01 Å, which is averaged out in the structure that is given.", "The bands are those of the cell of 36 atoms that gives the energy. It is made of copies or near copies of a smaller one, of 18 atoms, but a fresh run in that ended 4.2 meV per atom higher, with a gap of 0.96 eV on its own k-mesh. Such a difference can come from another state of the electrons, from a slight distortion that is lost, or from the k-mesh.", "A further start on the same structure and k-points, with the DFT code's light search for a lower state, ended 1.8 meV per atom higher. That search tries few states, and is no full test of this one's stability, so there may be a lower one, with other bands.", "No gap with spin–orbit coupling is given, since the r²SCAN+rVV10 runs with it weren't set up from these bands."]}, "run_times": {"this_property": ["r²SCAN+rVV10 finite-difference Γ-point phonons with their ground state (18 atoms, 48 k-points, spin-polarised): 3.7 h on 16 vCPUs (Intel Xeon).", "r²SCAN+rVV10 single point with Berry-phase polarisation, 31 runs (18 atoms, 108 k-points, spin-polarised): 2.9 to 16 min each on 16 vCPUs, summing to 4.7 h.", "HSE06 single point (18 atoms, 16 k-points, spin-polarised): 9.9 min on 16 vCPUs (Intel Xeon).", "HSE06 DFPT permittivity and Born charges with their ground state, stopped by an error (18 atoms, 16 k-points, spin-polarised): 13 min on 32 vCPUs (Intel Xeon).", "HSE06 DFPT permittivity and Born charges with their ground state, with its SCF unconverged (18 atoms, 16 k-points, spin-polarised): 3.3 min on 32 vCPUs (Intel Xeon).", "PBEsol+U single point, 2 runs (36 atoms, 8 k-points, spin-polarised): 71 s to 2.7 min each on 4 vCPUs (AMD EPYC).", "PBEsol+U single point, 2 runs (spin-polarised): 22 s (18 atoms, 75 k-points) and 76 s (36 atoms, 54 k-points) on 16 vCPUs (Intel Xeon).", "PBEsol+U search for the lowest filling of the orbitals (36 atoms, 4 k-points, spin-polarised, light settings): 14 min on 4 vCPUs (AMD EPYC).", "PBEsol+U single point with band energies, 2 runs (18 atoms, 75 k-points, spin-polarised): 22 s (bands at 13 k-points) and 32 s (bands at 56 k-points) on 16 vCPUs (Intel Xeon).", "PBEsol+U DFPT permittivity and Born charges with their ground state (18 atoms, 32 k-points, 32-point k-mesh for the field's response in a reduced basis, spin-polarised): 2.7 min on 16 vCPUs (Intel Xeon).", "Together these used 147 vCPU-hours."]}}